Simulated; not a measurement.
{"material": "amorphous Pr₀.₈B₀.₂O₁.₅ on monolayer WS₂", "family": "amorphous insulators on monolayer channels", "design": {"channel": "WS2", "host": "Pr", "guest": "B", "share": 0.2, "nitrogen": 0}, "what": "one cell of amorphous Pr₀.₈B₀.₂O₁.₅", "formula": "Pr32B8O60", "method": "Quenched from the melt with the learned potential PET-MAD, which also gave the vibrations, and relaxed with its cell in r²SCAN (our DFT code). The gap with vibrations is from one snapshot, so its difference from the gap at rest is noisy. A gap is at Γ. It passes over one filled level for every 20 anions, and up to as many empty ones that are spread over fewer than ten atoms. The optical permittivity is from r²SCAN in VASP.", "check_against_measurements": {"summary": "This method failed its check, against 20 barriers for holes by photoemission on MoS₂ and WS₂ of one or more layers. A change of insulator was 1.31 eV off (root mean square), where 0.5 was allowed and predicting no change gives 1.28. The values were 1.0 eV off, and the worst, one each of TiO₂ and ZnO, 2.5 eV. Three changes of channel on silica were 0.95 eV off, against 0.57. Six conduction edges by internal photoemission were from 0.4 eV too low to 1.4 eV too high. These figures are from before hydrogen was tethered to the anions in the melt. The channel's gap, which the barrier for electrons subtracts, is unchecked, as are the density, the permittivity and the bonds.", "properties": {}}, "known_limit": "Where our DFT code holds a lanthanide's 4f shell in the core, it uses pslibrary's PAW files with an added f projector. That projector was set by agreement with VASP, so a repeat in VASP isn't wholly independent.", "caveats": ["The learned potential treated Pr as La. DFT has Pr with its 4f shell in the core, so the edges leave out any 4f levels.", "By our own rule, a cell is partly crystallised if its cations' strongest Bragg peak is over half a perfect crystal's. Glassy ones have 0.15 to 0.4 of it, and some lie between.", "The hybrid's gaps of these glasses can miss those of real films by about 2 eV either way. Silica's is 9.9 eV against a measured 8.9 (Afanas'ev and Stesmans, 2000)."], "quench_ps": 14.1, "partly_crystallised": false, "density_g_cm3": 5.894, "optical_permittivity_zz": 3.897, "gap_ev": {"r2scan": 3.89, "hse06": 4.867, "dielectric_dependent_pbe0": 5.665, "dielectric_dependent_pbe0_with_vibrations": 5.218}, "cations": {"B": {"anions_around": 3.0, "median_bond_angstrom": 1.377}, "Pr": {"anions_around": 6.812, "median_bond_angstrom": 2.464}}, "largest_force_left_ev_angstrom": 0.038, "structure_from_learned_potential": {"lattice_angstrom": [[11.768, 0.0, 0.0], [0.0, 11.768, 0.0], [0.0, 0.0, 11.768]], "sites_fractional": [["B", 0.3627, 0.2498, 0.7073], ["Pr", 0.8749, 0.8961, 0.6687], ["B", 0.8796, 0.4263, 0.5334], ["Pr", 0.1604, 0.368, 0.5525], ["Pr", 0.3757, 0.4311, 0.326], ["O", 0.5839, 0.432, 0.3461], ["O", 0.9919, 0.8967, 0.8764], ["Pr", 0.7525, 0.5535, 0.335], ["O", 0.2233, 0.2238, 0.0418], ["O", 0.1741, 0.8265, 0.2665], ["O", 0.7466, 0.7628, 0.7778], ["O", 0.7029, 0.3238, 0.6881], ["O", 0.6526, 0.1076, 0.8034], ["Pr", 0.3519, 0.833, 0.3784], ["O", 0.9933, 0.3403, 0.8559], ["O", 0.9417, 0.2797, 0.1725], ["O", 0.4705, 0.9467, 0.2734], ["O", 0.784, 0.7175, 0.1676], ["Pr", 0.5818, 0.4018, 0.5449], ["O", 0.9387, 0.6182, 0.256], ["Pr", 0.8597, 0.1097, 0.1056], ["O", 0.242, 0.2949, 0.3977], ["B", 0.5752, 0.6785, 0.4513], ["O", 0.2443, 0.0714, 0.2751], ["Pr", 0.292, 0.9477, 0.6877], ["O", 0.7698, 0.2694, 0.9705], ["Pr", 0.1208, 0.6266, 0.8667], ["Pr", 0.0678, 0.9659, 0.3743], ["O", 0.7354, 0.467, 0.1555], ["O", 0.481, 0.7214, 0.5064], ["O", 0.374, 0.4473, 0.5321], ["O", 0.157, 0.529, 0.6736], ["O", 0.09, 0.5114, 0.0198], ["Pr", 0.138, 0.6168, 0.1874], ["O", 0.6502, 0.6107, 0.5118], ["Pr", 0.3424, 0.5918, 0.6701], ["Pr", 0.5734, 0.7895, 0.6763], ["Pr", 0.3936, 0.0921, 0.1465], ["O", 0.632, 0.4863, 0.8739], ["O", 0.5612, 0.7882, 0.0598], ["Pr", 0.872, 0.1934, 0.4646], ["O", 0.2652, 0.2095, 0.6533], ["O", 0.0255, 0.0381, 0.1764], ["O", 0.244, 0.695, 0.5078], ["O", 0.8523, 0.0924, 0.6328], ["Pr", 0.3116, 0.4148, 0.0112], ["Pr", 0.8403, 0.7936, 0.963], ["Pr", 0.5724, 0.2891, 0.8528], ["O", 0.3078, 0.5591, 0.8773], ["O", 0.1506, 0.5403, 0.4157], ["Pr", 0.8463, 0.2256, 0.7864], ["O", 0.9522, 0.3488, 0.5826], ["O", 0.8868, 0.5404, 0.5545], ["Pr", 0.1493, 0.9104, 0.0904], ["O", 0.5382, 0.5237, 0.7015], ["O", 0.4736, 0.9033, 0.802], ["O", 0.7466, 0.949, 0.0391], ["O", 0.5191, 0.1789, 0.0091], ["O", 0.7984, 0.3891, 0.457], ["Pr", 0.6422, 0.8727, 0.2181], ["Pr", 0.6068, 0.3091, 0.1811], ["Pr", 0.5768, 0.9972, 0.9415], ["O", 0.3529, 0.2963, 0.8151], ["O", 0.2036, 0.7291, 0.0266], ["O", 0.3373, 0.9476, 0.0191], ["O", 0.9642, 0.6851, 0.7369], ["B", 0.7039, 0.1004, 0.3175], ["Pr", 0.128, 0.2383, 0.2313], ["Pr", 0.9053, 0.4182, 0.0341], ["Pr", 0.3804, 0.7668, 0.9413], ["O", 0.6962, 0.9067, 0.5936], ["O", 0.8285, 0.5932, 0.9443], ["O", 0.1344, 0.0257, 0.8082], ["O", 0.4898, 0.4504, 0.0882], ["O", 0.2702, 0.7682, 0.7576], ["O", 0.4372, 0.2422, 0.2721], ["O", 0.2321, 0.9617, 0.4942], ["O", 0.2353, 0.434, 0.1877], ["O", 0.4497, 0.9905, 0.5672], ["Pr", 0.1481, 0.2227, 0.866], ["B", 0.237, 0.6194, 0.4187], ["B", 0.0334, 0.0043, 0.8645], ["Pr", 0.6173, 0.0834, 0.6068], ["O", 0.5304, 0.6576, 0.8495], ["O", 0.3078, 0.6323, 0.3265], ["O", 0.6634, 0.1571, 0.4122], ["O", 0.9792, 0.8476, 0.5184], ["O", 0.9761, 0.7585, 0.1148], ["O", 0.5999, 0.7061, 0.3397], ["Pr", 0.0462, 0.6664, 0.5587], ["B", 0.9003, 0.6996, 0.1817], ["O", 0.0484, 0.1607, 0.4103], ["B", 0.5618, 0.5539, 0.8101], ["Pr", 0.8062, 0.5744, 0.7506], ["Pr", 0.6296, 0.5933, 0.0476], ["Pr", 0.3424, 0.1291, 0.4377], ["O", 0.469, 0.2389, 0.6582], ["O", 0.6537, 0.1056, 0.2113], ["O", 0.8073, 0.0439, 0.3214], ["O", 0.9763, 0.0968, 0.91]]}, "structure_after_r2scan": {"lattice_angstrom": [[11.645, -0.097, -0.128], [-0.097, 11.833, 0.286], [-0.128, 0.286, 11.367]], "sites_fractional": [["B", 0.3627, 0.248, 0.7043], ["Pr", 0.871, 0.9008, 0.6608], ["B", 0.8793, 0.4093, 0.5293], ["Pr", 0.1673, 0.3831, 0.5511], ["Pr", 0.3646, 0.436, 0.3138], ["O", 0.58, 0.4522, 0.364], ["O", 0.9823, 0.8869, 0.8618], ["Pr", 0.7635, 0.5585, 0.3566], ["O", 0.2439, 0.2202, 0.0416], ["O", 0.1872, 0.8242, 0.263], ["O", 0.744, 0.7797, 0.7775], ["O", 0.7253, 0.3794, 0.704], ["O", 0.6579, 0.1184, 0.7785], ["Pr", 0.3541, 0.8435, 0.3876], ["O", 0.0109, 0.3332, 0.8751], ["O", 0.9311, 0.2692, 0.1804], ["O", 0.4932, 0.9372, 0.2776], ["O", 0.789, 0.7009, 0.181], ["Pr", 0.5657, 0.4071, 0.557], ["O", 0.9496, 0.6584, 0.3105], ["Pr", 0.8622, 0.1017, 0.0789], ["O", 0.2231, 0.3067, 0.3796], ["B", 0.5834, 0.6772, 0.4719], ["O", 0.2577, 0.0564, 0.2604], ["Pr", 0.2864, 0.9494, 0.6934], ["O", 0.7752, 0.2665, 0.9535], ["Pr", 0.1178, 0.6438, 0.8551], ["Pr", 0.0588, 0.9459, 0.3501], ["O", 0.7509, 0.4566, 0.1817], ["O", 0.4828, 0.7149, 0.5169], ["O", 0.3627, 0.4501, 0.5322], ["O", 0.1517, 0.537, 0.6708], ["O", 0.0034, 0.5945, 0.0189], ["Pr", 0.1315, 0.6374, 0.1806], ["O", 0.6543, 0.6103, 0.5479], ["Pr", 0.3401, 0.5995, 0.6693], ["Pr", 0.5693, 0.8117, 0.6766], ["Pr", 0.4295, 0.0956, 0.1668], ["O", 0.5333, 0.4749, 0.9282], ["O", 0.5578, 0.758, 0.0723], ["Pr", 0.8971, 0.1886, 0.4389], ["O", 0.2598, 0.2048, 0.6538], ["O", 0.0415, 0.0522, 0.1435], ["O", 0.2416, 0.6951, 0.5005], ["O", 0.8526, 0.1022, 0.6149], ["Pr", 0.3401, 0.4044, 0.0032], ["Pr", 0.8487, 0.7641, 0.9684], ["Pr", 0.586, 0.2944, 0.848], ["O", 0.3008, 0.5624, 0.8851], ["O", 0.154, 0.5432, 0.402], ["Pr", 0.8584, 0.2371, 0.766], ["O", 0.96, 0.3351, 0.5785], ["O", 0.8874, 0.5243, 0.5404], ["Pr", 0.188, 0.9341, 0.0853], ["O", 0.5094, 0.4858, 0.7265], ["O", 0.4659, 0.908, 0.8062], ["O", 0.7495, 0.9311, 0.0295], ["O", 0.5227, 0.1795, 0.9999], ["O", 0.7965, 0.3689, 0.4529], ["Pr", 0.6542, 0.8595, 0.2148], ["Pr", 0.623, 0.3082, 0.2365], ["Pr", 0.5824, 0.0072, 0.9333], ["O", 0.3537, 0.2948, 0.8114], ["O", 0.2042, 0.7483, 0.0196], ["O", 0.3799, 0.9532, 0.0296], ["O", 0.9544, 0.683, 0.7222], ["B", 0.7254, 0.0877, 0.2951], ["Pr", 0.1265, 0.2324, 0.2101], ["Pr", 0.8944, 0.4174, 0.031], ["Pr", 0.3895, 0.7659, 0.9463], ["O", 0.6933, 0.9194, 0.5712], ["O", 0.7705, 0.57, 0.9343], ["O", 0.1503, 0.0068, 0.8529], ["O", 0.4844, 0.4268, 0.1443], ["O", 0.2667, 0.7688, 0.7533], ["O", 0.4491, 0.2297, 0.3252], ["O", 0.2187, 0.9472, 0.4987], ["O", 0.2199, 0.4503, 0.1539], ["O", 0.4445, 0.9843, 0.5611], ["Pr", 0.1579, 0.2104, 0.8662], ["B", 0.2425, 0.6225, 0.4099], ["B", 0.0316, 0.9916, 0.8647], ["Pr", 0.6152, 0.0892, 0.576], ["O", 0.5182, 0.6566, 0.8223], ["O", 0.3195, 0.6364, 0.3211], ["O", 0.6959, 0.1543, 0.3865], ["O", 0.9666, 0.8456, 0.5037], ["O", 0.9663, 0.8009, 0.1536], ["O", 0.6218, 0.7061, 0.3618], ["Pr", 0.0374, 0.666, 0.5354], ["B", 0.9035, 0.7233, 0.217], ["O", 0.0755, 0.1336, 0.4009], ["B", 0.5203, 0.5414, 0.8275], ["Pr", 0.7824, 0.5835, 0.7278], ["Pr", 0.6234, 0.5747, 0.0749], ["Pr", 0.3015, 0.1327, 0.4429], ["O", 0.4676, 0.2372, 0.6511], ["O", 0.6634, 0.0985, 0.1908], ["O", 0.8248, 0.027, 0.2998], ["O", 0.9693, 0.0881, 0.8791]]}, "run_times": ["r²SCAN and HSE06 on the channel in our DFT code, 2 runs (3 to 12 atoms): 22 to 28 s each on 16 vCPUs (AMD EPYC, Intel Xeon).", "melt, quench and vibrations of the glass with PET-MAD, 6 runs (100 atoms): 1,497 to 2,666 s each on 4 vCPUs (AMD EPYC).", "r²SCAN relaxation of the glass in our DFT code, 6 runs (100 atoms): 175 to 558 s each on 16 vCPUs (AMD EPYC).", "levels of the glass in our DFT code, once with HSE06 and twice with dielectric-dependent PBE0, 6 runs (100 atoms): 219 to 493 s each on 16 vCPUs (AMD EPYC, Intel Xeon).", "melt and quench of the film with PET-MAD, 16 runs (122 atoms): 858 to 2,752 s each on 4 vCPUs (AMD EPYC, Intel Xeon).", "relaxation of the sheet on the film with PET-MAD and D3, 16 runs (158 atoms): 400 to 830 s each on 4 vCPUs (AMD EPYC).", "r²SCAN+rVV10 relaxation of the stack in our DFT code, 16 runs (158 atoms): 98 to 205 s each on 16 vCPUs (AMD EPYC, Intel Xeon)."]}